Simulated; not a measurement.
{"property": "XPS core-level shifts at a defect", "host": "rutile SnO₂", "formula": "SnO2", "space_group": "P4_2/mnm", "defect": "Al on a site of Sn next to a vacancy of O", "symbol": "Al_Sn–v_O(+1)", "charge": 1, "series": ["Core-level shifts of Al in rutile SnO₂", "Core-level shifts of the host's atoms around a guest on a site of Sn next to a vacancy of O in rutile SnO₂"], "method": "Every value is calculated by DFT, and not measured, in the plane-wave PAW program VASP 6.6.1. The cell has 120 sites, on a lattice from r²SCAN in our DFT code, with one mean-value k-point, a cutoff of 410 eV and the PAW files Al_GW, O and Sn_d. The start is the lowest state of this charge in an earlier search of many sites, shapes and spins, in r²SCAN and HSE06. Its relaxation is in the meta-GGA r²SCAN, as a closed shell. That state's bonds, charges and core levels are used to choose at most three atoms, within 5.5 Å of the defect. On that structure, r²SCAN, the screened hybrid HSE06 and the GGA PBEsol give each one's binding energy as the difference of two total energies (ΔSCF), without and with a whole core hole. Its electron leaves the cell, the valence electrons relax, and the atoms and the other core electrons are held. The hole has no spin, and there is no spin–orbit coupling. Such an energy holds a constant of the PAW file, so only its shift is given, from a reference in the same supercell. Our own code aligns each cell with the perfect one by its far atoms' core levels, and takes out the potential of a charged defect's images, as Kumagai and Oba's point charges (Phys. Rev. B 89, 195205) in the crystal's calculated static permittivity. Bader charges are from critic2, with the smooth valence density summed in the whole density's basins, so they can differ from all-electron ones. The warm-ups start from neutral atoms' density, which in a charged cell draws a harmless warning from VASP's mixer (BRMIX).", "definitions": "A positive shift is to a higher binding energy. It's that between two peaks of one sample, with one Fermi level, in the limit of few defects. A defect that moves the Fermi level also moves all the peaks together, which isn't counted. A charged defect's own potential is counted, with no screening by free carriers or by a nearby defect of the other sign. The initial-state part is from the Kohn–Sham core level in the ground state, and the screening part is the rest, which is negative where the electrons screen the hole better than at the reference. The final state is the one that an SCF with a closed shell reached, and there are no satellites, widths or intensities. Few atoms lie beside a dilute defect, so a shift doesn't show that its peak could be seen. A small v is a vacancy.", "lab_check": "This method missed its lab check, whose mark was a mean miss of 25%. On 36 shifts of a host's atom with one or two known bonds changed, r²SCAN's mean miss was 0.63 eV, or 56% of the measured shifts' mean size (59% in HSE06 and 52% in PBEsol). Of the 34 that were measured at 0.3 eV or more, it gave 33 the right sign and 1 almost no shift, but it gave the smaller shift of Si–H in silicon the wrong sign. All are lines of O, C, Si, Ge or As, so no metal's line was checked, and none was measured at a lone defect in a bulk crystal. They are of the same bond at a surface, at an interface or in a film, where its strain, screening and charge differ. Our shift was too large in 13 of the 14 where our defect was charged (mostly O–H), and too small in 15 of the 22 where it was neutral. On 6 shifts between two forms of a guest, mostly in heavily doped or implanted samples, r²SCAN's mean miss was 2.55 eV (89%), with every sign right. Most of that miss is from two shifts in SiO₂ between forms of opposite charge, which it made about 2.5 times too large.", "known_error": "In our tests in r²SCAN, a cell about twice as large moved 35 shifts at 16 charged defects by a mean 0.02 eV (1.5% of their mean size) and at most 0.08, and 12 shifts at 6 neutral ones by a mean 0.04 eV (6%) and at most 0.15, at a deep defect in silicon. A cutoff of 600 eV with harder PAW files for the light elements moved 20 shifts by a mean 0.01 eV (0.7%). Like atoms' core levels in the perfect cells differ by up to 0.04 eV, and mostly by under 0.01, so a shift of under 0.1 eV means little. Searching 61 defects again, with three times the random moves, found a lower state at 7 of their 183 stable charges (4%).", "notes": ["In our tests on a few gas molecules, the frozen core of this PAW file for Al put two Al 2p shifts a mean 0.15 eV (12%) off all-electron ΔSCF's in PySCF."], "lines": [{"line": "Al 2p", "atom": "Al1", "which": "the defect's own Al", "neighbours_in_r²SCAN": "5 O at 1.77 to 1.92 Å", "Bader_charge_in_r²SCAN_e": 2.5, "against": "the line of Al_Sn(-1) in the same crystal", "shift_eV": {"r²SCAN": 0.61, "HSE06": 0.63, "PBEsol": 0.6}, "agreement_between_methods": "The three methods agree on the sign. They span 0.03 eV, or 5% of their mean size.", "parts_in_r²SCAN_eV": {"initial_state": 0.58, "screening": 0.03}, "alignment_and_images_included_in_r²SCAN_eV": 0.57, "reference_sites_in_r²SCAN": [{"neighbours": "6 O at 1.95 to 1.97 Å", "Bader_charge_e": 2.53}]}, {"line": "O 1s", "atom": "O2", "which": "the O whose bonds the defect changes most, or one of several such, which is on or near a site of its own, 1.8 Å from the nearest part of the defect", "neighbours_in_r²SCAN": "1 Al at 1.77 Å and 2 Sn at 2.05 Å", "Bader_charge_in_r²SCAN_e": -1.41, "against": "the line of O in the perfect crystal", "shift_eV": {"r²SCAN": 0.26, "HSE06": 0.25, "PBEsol": 0.27}, "agreement_between_methods": "The three methods agree on the sign. They span 0.02 eV, or 8% of their mean size.", "parts_in_r²SCAN_eV": {"initial_state": -0.07, "screening": 0.33}, "alignment_and_images_included_in_r²SCAN_eV": 0.12, "reference_sites_in_r²SCAN": [{"neighbours": "3 Sn at 2.06 to 2.07 Å", "Bader_charge_e": -1.29}]}, {"line": "Sn 3d", "atom": "Sn7", "which": "the Sn whose bonds the defect changes most, or one of several such, which is on or near a site of its own, 2.3 Å from the nearest part of the defect", "neighbours_in_r²SCAN": "5 O at 1.97 to 2.04 Å", "Bader_charge_in_r²SCAN_e": 2.48, "against": "the line of Sn in the perfect crystal", "shift_eV": {"r²SCAN": 0.88, "HSE06": 0.93, "PBEsol": 0.82}, "agreement_between_methods": "The three methods agree on the sign. They span 0.11 eV, or 13% of their mean size.", "parts_in_r²SCAN_eV": {"initial_state": 0.97, "screening": -0.09}, "alignment_and_images_included_in_r²SCAN_eV": 0.12, "reference_sites_in_r²SCAN": [{"neighbours": "6 O at 2.06 to 2.07 Å", "Bader_charge_e": 2.58}]}], "structure_in_r²SCAN": {"shape": "One Al lies 0.34 Å from a 6-fold site of Sn, with 5 O at 1.77 to 1.92 Å. A 3-fold site of O is empty, 2.40 Å from the Al.", "largest_force_eV_per_Å": 0.03, "triplet_above_the_closed_shell_at_this_structure_and_k_point_eV": 2.34, "nearest_and_most_shifted_atoms": {"columns": "atom, x, y and z (Å from the defect's middle), Bader charge (e), and initial-state shift (eV; Al 2p, O 1s and Sn 3d) from its own site in the perfect crystal, or for one of the defect's own atoms from its reference", "rows": ["Al1 -0.849 -0.849 0.000 +2.50 +0.58", "O2 -2.116 -2.087 0.000 -1.41 -0.07", "O3 -1.456 0.283 1.427 -1.38 -0.01", "O4 0.289 -1.451 -1.424 -1.38 +0.00", "O5 0.289 -1.451 1.424 -1.38 +0.00", "O6 -1.456 0.283 -1.427 -1.38 -0.01", "Sn7 1.899 1.882 1.744 +2.48 +0.97", "Sn8 1.899 1.882 -1.744 +2.48 +0.97", "O9 2.615 2.606 0.000 -1.25 +1.17", "O10 0.329 3.159 1.576 -1.27 +0.63", "O11 0.329 3.159 -1.576 -1.27 +0.63", "O12 3.188 0.324 -1.581 -1.27 +0.60", "O13 3.188 0.324 1.580 -1.27 +0.60", "Sn14 -0.602 -0.603 3.104 +2.55 +0.32", "Sn15 -0.602 -0.603 -3.104 +2.55 +0.32", "O16 0.880 0.863 3.183 -1.26 +0.51", "O17 2.751 2.743 3.302 -1.28 +0.55"]}, "references": {"Al_Sn(-1)": "One Al lies on a 6-fold site of Sn, with 6 O at 1.95 to 1.97 Å."}, "primitive_cell_Å": ["0.0000 0.0000 3.2007", "4.7596 0.0000 0.0000", "0.0000 4.7596 0.0000"], "supercell_matrix": [[-2, 2, -1], [2, -1, -2], [-2, -2, 1]], "nearest_image_Å": 12.4}, "run_times": ["r²SCAN relaxation in VASP, with core levels and a triplet's single point, 2 runs (119 to 120 atoms): 611 to 1,060 s each on 16 vCPUs (AMD EPYC).", "r²SCAN relaxation of the perfect cell in VASP, with core levels (120 atoms): 275 s on 16 vCPUs (AMD EPYC).", "r²SCAN single point in VASP, and its Bader charges in critic2, 3 runs (119 to 120 atoms): 169 to 221 s each on 16 vCPUs (AMD EPYC, Intel Xeon).", "r²SCAN single points without a core hole and with each, in VASP, from a semilocal warm-up, 4 runs (119 to 120 atoms): 355 to 961 s each on 16 vCPUs (AMD EPYC).", "HSE06 single point without a core hole, in VASP, from a semilocal warm-up, 3 runs (119 to 120 atoms): 693 to 1,136 s each on 16 vCPUs (AMD EPYC, Intel Xeon).", "HSE06 single point with a core hole, in VASP, from a semilocal warm-up, 6 runs (119 to 120 atoms): 546 to 1,626 s each on 16 vCPUs (AMD EPYC).", "PBEsol single points without a core hole and with each, in VASP, from a semilocal warm-up, 4 runs (119 to 120 atoms): 220 to 385 s each on 16 vCPUs (AMD EPYC).", "PBEsol single point without a core hole, in VASP, from a semilocal warm-up (120 atoms): 95 s on 16 vCPUs (Intel Xeon)."]}